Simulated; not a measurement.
{"formula": "MnSi(BO3)2", "space_group": "R-3", "property": "refractive index and optical absorption", "method": {"name": "r²SCAN+U by independent particles, moved to HSE06's gap, without excitons, local fields, phonons or spin–orbit coupling", "program": "dft", "known_error": "We have no test on magnets, and in our tests on 54 other crystals with direct gaps over 1.2 eV, it missed the refractive index measured below the gap by 3% on average."}, "notes": ["In a magnet one shift for all transitions is crude, and those within an ion's own shell, which colour many such crystals, are missing.", "The onsets share the error of HSE06's gap. We have no test on such salts of divalent manganese, and in our tests on ten ionic halides without moments, to which it gave 4 to 6 eV, HSE06 was 1.1 to 2.6 eV narrower than the measured band gap.", "The remaining notes are on the crystal's structure and ground state.", "In our tests on oxides of divalent Mn or Ni, the gap in r²SCAN with a U was mostly too narrow, by up to 1.8 eV.", "r²SCAN+U can choose the wrong magnetic order, or give one to a crystal that really has none."], "values": {"refractive_index_at_long_wavelengths": 1.75, "electronic_permittivity": 3.05, "refractive_index_at_589_nm": 1.76, "refractive_index_at_589_nm_by_polarisation": {"across c": 1.78, "along c": 1.72}, "birefringence_at_long_wavelengths": 0.067, "birefringence_at_589_nm": 0.069, "abbe_number": 75, "onset_of_direct_absorption_at_1_per_μm_eV": 6.41, "onset_above_band_gap_eV": 0.11, "onset_of_direct_absorption_at_10_per_μm_eV": 7.82, "direct_absorption_at_589_nm_per_μm": 0, "efficiency_of_an_ideal_solar_cell_0.5_μm_thick_by_direct_absorption_percent": 0.0}, "structure": {"cell": {"a": 4.546, "c": 14.534}, "sites": [["Mn", "3a", 0, 0, 0], ["Si", "3b", 0, 0, 0.5], ["B", "6c", 0, 0, 0.2357], ["O", "18f", 0.0106, 0.3901, 0.9053]], "relaxed_in": "r²SCAN+U (U = 1.7 eV on Mn)", "starting_structure": "a calculated one from the Open Quantum Materials Database"}, "ground_state": {"method": "r²SCAN+U", "program": "dft", "energy_above_hull_meV_per_atom": 59, "magnetic_order": "antiferromagnetic"}, "notes_on_the_results": {"notes": ["Every transition is moved up by 1.13 eV, which makes the least direct gap 6.31 eV, as in HSE06. That is also its band gap, to within 0.02 eV.", "The transition across r²SCAN+U's least direct gap is forbidden or nearly so: its Kane energy 2|p|²/m is under 0.01 eV. No transition at that point up to 3.0 eV higher has a mean Kane energy of 1 eV.", "The polarisations' onsets lie close together: their spread, from where one reaches 1 per μm to where all do, is 0.08 eV.", "Up to 13 eV, the mean ε₂, smoothed, has peaks of 0.19 at 6.6 eV and 3.6 at 10.4 eV."]}, "run_times": {"this_property": ["HSE06 single point with band energies (20 atoms, 30 k-points, bands at 11 k-points, spin-polarised): 34 s on 16 vCPUs (AMD EPYC).", "r²SCAN+U single point with independent-particle optics, 2 runs (20 atoms, 256 k-points, spin-polarised): 36 s (1 k-point for the optics, 42 empty bands) and 46 min (56 empty bands) on 16 vCPUs (AMD EPYC).", "Together these used 13 vCPU-hours."]}}